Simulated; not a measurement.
{"formula": "Zr4RhAg", "space_group": "P4/mmm", "property": "optical response and colour of a metal", "method": {"name": "r²SCAN", "program": "dft", "known_error": "In our tests on 21 metals, its reflectance near 633 nm missed the measured one by 4 percentage points in the median, but by 19 to 28 in copper, TiN and AuAl₂, and in an earlier test by 38 in VN."}, "notes": ["The spectrum is that of independent particles, without local fields or spin–orbit coupling. The free electrons' damping isn't calculated, but taken as 0.1 eV. The transitions between bands are smeared by 0.1 eV, and their lifetimes, which would smooth peaks and dips, are left out.", "A reflectance is a flat surface's at normal incidence, and the colour is that of its mirror reflection in daylight. They and ε are means over polarisations. The film is free-standing and has that mean ε, and the sunlight is AM1.5G. The sphere is far smaller than the wavelength, and a value for a range is a mean over photon energy.", "The lowest plasmon is taken as the first energy at which ε₁ rises through zero with an ε₂ under 2, or under 5 if that zero is sharp. The strongest peak of energy loss can lie far higher. Over 8 eV ε₁ often grazes zero, so the plasmon can be many eV wide, and another zero could have counted. Its energy hasn't been tested against measurement."], "structure": {"cell": {"a": 3.289, "c": 11.283}, "sites": [["Zr", "2g", 0, 0, 0.3287], ["Zr", "2h", 0.5, 0.5, 0.1452], ["Rh", "1a", 0, 0, 0], ["Ag", "1d", 0.5, 0.5, 0.5]], "relaxed_in": "r²SCAN", "starting_structure": "a calculated one from the Open Quantum Materials Database"}, "values": {"unscreened_plasma_energy_of_free_electrons_eV": 3.62, "least_unscreened_plasma_energy_over_polarisations_eV": 2.7, "polarisation_of_plasmon_and_onset": "across c", "lowest_plasmon_eV": 12.7, "interband_onset_eV": null, "reflectance_percent": {"450 nm": 59, "550 nm": 59, "633 nm": 59, "650 nm": 59}, "permittivity_at_633_nm": {"ε1": -0.2, "ε2": 27}, "interband_ε2": {"0.5 eV": 67, "0.75 eV": 60, "1 eV": 34, "1.25 eV": 33, "1.5 eV": 30, "2 eV": 26, "3 eV": 14, "5 eV": 8.7}, "plasmonic_quality_−ε1/ε2_at_633_nm": 0.01, "colour_CIELAB": {"L*": 81, "a*": -1, "b*": 1, "C*": 1}, "sunlight_absorbed_by_an_opaque_piece_percent": 40, "daylight_through_a_10_nm_film_percent": 18, "width_of_hyperbolic_range_eV": 0.0, "absorption_of_a_small_sphere_in_water_um2_per_um3": {"400 to 700 nm": 14, "700 to 1350 nm": 4.5}, "mean_interband_ε2_from_800_to_2500_nm": 43}, "ground_state": {"method": "r²SCAN", "program": "dft", "energy_above_hull_meV_per_atom": 0, "magnetic_order": "none"}, "notes_on_the_results": {"notes": ["The free electrons' plasma energy is 3.62 eV (4.0 across c and 2.7 along c). The plasmon is given for light polarised across c, where the crystal conducts best. That polarisation's ε₁ first rises through zero at 1.14 eV, but with an ε₂ of 29 that is too damped to count as a plasmon. The lowest zero that is sharp, or has little loss, is the plasmon at 12.70 eV.", "Up to 8 eV, the mean ε₂ of the transitions between bands has a local peak of 12 at 4.0 eV. For light polarised across c, the ε₂ of the transitions between bands is already over 1 at 0.3 eV, the lowest energy that is looked at, so no onset is given. A clear window, in which it stays under 1 just above the plasmon, is looked for only where the plasmon lies under 5 eV.", "At 633 nm, by axis, ε is 2.2 + 29i across c and −5.0 + 24i along c. Depending on the polarisation, it reflects 58% across c and 61% along c, a contrast of 2 points by the unrounded values.", "The absorption of a small sphere of it in water has no strong, clear peak between 0.5 and 5 eV, but rises to 61 μm² per μm³ by 5 eV. The sphere's plasmon needs ε₁ near −3.5 and a small ε₂.", "From 3.47 eV to 4.35 eV, ε₁ is negative for one polarisation and positive for another, and that is the widest of several such stretches. But to count as hyperbolic it has to be larger in size than ε₂ in both, and no such range is 0.05 eV wide. Within that stretch it comes nearest at 3.59 eV, where ε is −2.5 + 11i across c and 1.7 + 7.6i along c."]}, "run_times": {"this_property": ["r²SCAN single point with independent-particle optics (6 atoms, 484 k-points, 242-point k-mesh for the optics, 105 bands, k·p interpolation between the k-points): 55 s on 4 vCPUs (AMD EPYC)."]}}